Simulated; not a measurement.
{"formula": "Ba2RhIr3Sb4", "space_group": "P-4m2", "property": "magnetic moments under pressure", "method": {"name": "r²SCAN, from cells of slightly less and more volume with the shape and atoms relaxed, at 0 K", "program": "dft", "known_error": "In our tests of r²SCAN on three strongly magnetic metals, the net moment's fall with pressure was within 12% of the measured one in two of them, but three times too small in YFe₂, and in 29 crystals whose d ln m/d ln V was 1 or more, another meta-GGA found no magnetic order in half, and typically differed by a factor of two in the rest."}, "notes": ["The values leave out spin–orbit coupling.", "The remaining notes are on the crystal's structure and ground state.", "The magnetic orders were compared without spin–orbit coupling, which is strong on Rh, and can change which is lowest."], "caution": "Some of these results are doubtful; see the notes after them.", "structure": {"cell": {"a": 4.679, "c": 10.577}, "sites": [["Ba", "2g", 0, 0.5, 0.2505], ["Rh", "1a", 0, 0, 0], ["Ir", "1b", 0.5, 0.5, 0], ["Ir", "2g", 0, 0.5, 0.6192], ["Sb", "1c", 0.5, 0.5, 0.5], ["Sb", "1d", 0, 0, 0.5], ["Sb", "2g", 0, 0.5, 0.8738]], "relaxed_in": "r²SCAN", "starting_structure": "a calculated one from the Alexandria database"}, "values": {"log_moment_slope_with_log_volume": 2.2, "hydrostatic_bulk_modulus_GPa": 108}, "ground_state": {"method": "r²SCAN", "program": "dft", "energy_above_hull_meV_per_atom": 32, "magnetic_order": "ferromagnetic", "kind_of_order_is_decided_in_this_method": false}, "notes_on_the_results": {"notes": ["With 2% less and more volume (steps of 0.02 in ln V), and the shape and atoms relaxed, in the same magnetic order, the pressure changes by +2.27 and −2.03 GPa, which is a bulk modulus of 108 GPa. Each 1% of volume changes a by 0.35% and c by 0.31%.", "The integral of the spin density's size, which is 0.09 μB per atom, changes by −4.19% when squeezed and by +4.61% when stretched, so d ln m/d ln V is 2.20. The net moment changes by −0.026 and +0.029 μB per formula unit.", "Its elastic constants didn't settle whether the structure is mechanically stable, and these results are for it with its symmetry kept.", "The remaining notes are on the crystal's structure and ground state.", "The magnetic order is undecided, since the lowest states are too close to rank with confidence. DFT often gives a metal weak moments that the real one lacks, so this one's may not be real."]}, "run_times": {"this_property": ["r²SCAN relaxation in a fixed cell, 5 runs (10 atoms, 384 k-points, spin-polarised): from 20 s (1 step) to 57 s (4 steps) on 16 vCPUs, summing to 3.3 min."]}}